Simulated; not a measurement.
{"formula": "MgCdTe2", "space_group": "Pmc2_1", "property": "point defect", "of": {"defect": "Li on Mg's site"}, "method": {"name": "HSE06 supercell at one k-point, with the atoms held where r²SCAN+rVV10 left them after a search in PBEsol, and corrected for its size", "program": "VASP 6.6.1, with our DFT code for the band gap and the permittivities, and pydefect 0.10.1 for the correction", "known_error": "Only two deep acceptors' levels were checked, which were 0.06 and 0.13 eV deeper than measured; it binds localised holes less deeply than our study in r²SCAN, by up to 2 eV in the widest gaps."}, "notes": ["Charges from +1 to −1 were calculated, in a supercell of 48 atoms whose images lie 10.9 Å apart. There, at one mean-value k-point, away from Γ, VASP relaxed seven defect structures with PBEsol, and then, with r²SCAN+rVV10, the best at each charge that the defect held. A relaxation stops, often at its first step in the second functional, once it is predicted to gain under 4 meV more in the first or 8 meV in the second, and that gain is counted. One that runs out of steps may have up to 50 meV left. The size correction (after Kumagai and Oba) uses a static permittivity of 8.3 to 8.8 by axis.", "This Li has no valence electron left to give once the defect's charge is −1, so at +1 the further holes are on the host's atoms, some of which may have formed a new bond. Only the nearest neighbours are listed, so longer bonds may be left out.", "The remaining notes are on the crystal's structure and ground state.", "The gap in r²SCAN+rVV10 is typically 20 to 30% too narrow, by our tests.", "With spin–orbit coupling a gap in r²SCAN+rVV10 is usually too narrow, so it needn't be nearer the real one than the gap without."], "caution": "Some of these results are doubtful; see the notes after them.", "values": {"host_band_gap_eV": 2.42, "stable_charges": [1, -1], "further_charges_may_be_stable": true, "transition_levels": [{"charges": "+1/-1", "above_valence_band_eV": 0.29, "below_conduction_band_eV": 2.13}]}, "structure": {"cell": {"a": 4.588, "b": 7.908, "c": 7.498}, "sites": [["Mg", "2a", 0, 0.1665, 0], ["Cd", "2b", 0.5, 0.3332, 0.4986], ["Te", "2a", 0, 0.1639, 0.6283], ["Te", "2b", 0.5, 0.3293, 0.1211]], "relaxed_in": "r²SCAN+rVV10", "starting_structure": "a calculated one from the Alexandria database"}, "ground_state": {"method": "r²SCAN+rVV10", "program": "our DFT code", "energy_above_hull_meV_per_atom": 4, "magnetic_order": "none"}, "notes_on_the_results": {"notes": ["VASP then ran HSE06 on four of the defect's structures and on the perfect cell, with the atoms held. Those are the states that were stable in r²SCAN or might become so, and the hybrid hasn't tested any other charge. The valence-band top is the perfect cell's highest level, moved by r²SCAN's step from its k-point to the true top, and the gap of 2.4 eV is HSE06's by our DFT code. These values leave out spin–orbit coupling, which narrows the ground state's gap by 0.25 eV.", "As the Fermi level rises through the gap, the defect's charge goes from +1 to −1. (+1/−1) lies 0.29 eV above the valence-band top and 2.13 eV below the conduction-band bottom. It takes more than one electron at once, but there the charge 0 lies 0.07 eV higher, so near that a negative U isn't shown.", "Counting from the valence-band top, the study from r²SCAN+rVV10's energies, in the same gap, has (+1/0) unsettled at 0.08 eV; (0/−1) at 0.25 eV. That study's energy at a charge of 0 isn't plain r²SCAN's, whose self-interaction tends to spread a carrier. The trapped hole's energy is taken from its orbital, as calculated in the same structure without that carrier.", "At a charge of −1, it has 4 Te at 2.72 Å, where Mg had 4 Te at 2.78 Å. At a charge of +1, it has 4 Te at 2.61 to 2.79 Å, where Mg had 4 Te at 2.78 Å, and lies 0.6 Å off the site, and 2 Te atoms have moved 0.9 Å off their sites.", "HSE06 often makes so wide a gap too narrow, by a few tenths of an eV or, in the widest, by over 2 eV, so levels may lie further from one edge or both than is given, and one just inside the true gap may be missed.", "Another form of this crystal is 1 meV per atom lower, so this one may be unstable to a distortion that this supercell can't hold."]}, "run_times": {"this_property": ["Our DFT code, r²SCAN single point, 2 runs (8 atoms): 8 s (45 k-points) and 16 s (144 k-points) on 4 vCPUs (AMD EPYC).", "Our DFT code, r²SCAN single point with band energies, 3 runs (8 atoms): from 9 s (45 k-points, bands at 4 k-points) to 16 s (45 k-points, bands at 48 k-points) on 4 vCPUs (AMD EPYC), summing to 37 s.", "Our DFT code, HSE06 single point with band energies (8 atoms, 45 k-points, bands at 2 k-points): 67 s on 16 vCPUs (AMD EPYC).", "Our DFT code, r²SCAN DFPT Γ-point phonons, permittivity and Born charges with their ground state (8 atoms, 54 k-points, 128-point k-mesh for the density and further k-points of its own for the field's response): 78 s on 16 vCPUs (AMD EPYC).", "pydefect, finite-size charge corrections, 11 runs: 2 to 3 s each on 4 vCPUs (Intel Xeon), summing to 26 s.", "Its runs, timed or not, include those on the perfect crystal, and the semilocal search for the defect's structures."]}}